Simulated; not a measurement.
{"formula": "BiO(IO3)", "space_group": "Pca2_1", "property": "doping limits", "method": {"name": "r²SCAN+rVV10 supercells of the charged native defects, at one k-point, corrected for their size, and set against HSE06's band edges", "program": "VASP 6.6.1, with our DFT code for the band edges and the permittivity, and pydefect 0.10.1 for the correction", "known_error": "Where two crystals' limits differed by 0.75 eV or more, the one with the lower value had reached the higher measured carrier density in 26 of 26 p-type pairs, mostly against three oxides, and 36 of 47 n-type ones, and in wide gaps the limits can be too hopeful by 0.7 eV or more."}, "notes": ["A limit is the Fermi level at which the first of these native defects costs nothing, and says nothing of whether a dopant dissolves or is shallow. The growth may be as rich in I as the element is at 0 K, and isn't limited by the hot gas.", "The remaining notes are on the crystal's structure and ground state.", "Without spin–orbit coupling, a wide gap in r²SCAN+rVV10 of an oxide of Bi is typically within about 10% of the measured edge of absorption.", "With spin–orbit coupling a gap in r²SCAN+rVV10 is usually too narrow, so it needn't be nearer the real one than the gap without."], "caution": "Some of these results are doubtful; see the notes after them.", "values": {"host_band_gap_eV": 3.54, "p_type_limit_above_valence_band_eV": 1.09, "n_type_limit_below_conduction_band_eV": 1.3, "growth_for_these_limits": "the one that needs the least gas"}, "structure": {"cell": {"a": 5.621, "b": 11.016, "c": 5.702}, "sites": [["Bi", "4a", 0.016, 0.1102, 0], ["I", "4a", 0.0021, 0.368, 0.4776], ["O", "4a", 0.1177, 0.2189, 0.3859], ["O", "4a", 0.1531, 0.7017, 0.227], ["O", "4a", 0.2398, 0.001, 0.7359], ["O", "4a", 0.2418, 0.4315, 0.1342]], "relaxed_in": "r²SCAN+rVV10", "starting_structure": "a measured one from the Crystallography Open Database"}, "ground_state": {"method": "r²SCAN+rVV10", "program": "our DFT code", "energy_above_hull_meV_per_atom": 0, "magnetic_order": "none"}, "notes_on_the_results": {"notes": ["The limits are from vacancies of Bi, I and O; the vacancy of a whole IO₃ ion; interstitial Bi, I and O; the antisites O on Bi, O on I, Bi on O, I on O, I on Bi and Bi on I. Of the sites of O, only three were calculated. Net charges are in brackets, with any spin. With its electrons paired, each is taken at its usual charges, or, if it has none, at growing charges of both signs, up to one that is too great for it, and beyond 4 only as far as its ions' full charges lead. Unpaired electrons are tried where one of those states has a level for them. A listed state needn't be the defect's stable one anywhere in the gap, and at a high charge may include carriers that the host traps beside it. No molecular ion was calculated as an interstitial. The supercell has 96 atoms, and its images lie 11.4 Å apart. There, at one mean-value k-point, away from Γ, VASP relaxed 130 defect structures with PBEsol, and then, with r²SCAN+rVV10, each defect's best at each charge that it held. A relaxation stops, often at its first step in the second functional, once it is predicted to gain under 4 meV more in the first or 8 meV in the second, and that gain is counted. One that runs out of steps may have up to 50 meV left. The size correction (after Kumagai and Oba) uses a static permittivity of 17 to 41 by axis.", "Aligned by the mean electrostatic potential, HSE06's valence-band top lies 0.53 eV below r²SCAN+rVV10's, and its conduction-band bottom 0.27 eV above r²SCAN+rVV10's, whose gap is 2.74 eV with the supercell's settings. These values leave out spin–orbit coupling, which narrows the ground state's gap by 0.23 eV. The chemical potentials are bounded by the crystal's competing phases, calculated in our DFT code with r²SCAN+rVV10 at 0 K, and by O₂ at 1000 K and 1 bar, with free energies from CODATA and the NIST-JANAF tables. Any lower form of its own formula is ignored.", "p-type limit: 1.09 eV, counted from the valence-band top into the gap. With the Fermi level there, I on Bi (2+) costs nothing. This is with chemical potentials, counted from the elements at 0 K, of −2.64 eV for Bi, −0.03 eV for I and −0.63 eV for O, in equilibrium with solid BiOI from the Materials Project and solid Bi₄O₅I₂ from the Materials Project. By these energies the crystal can't form from O₂ at 1000 K and 1 bar (−1.10 eV for O), so the growth that needs the least of that gas is taken, whether or not it is the best. For p-type doping it is usually the worst.", "In that growth, with the Fermi level at the valence-band top, the formation energies, in the order in which the donors would pin it, are −2.18 eV for I on Bi (2+), −1.88 eV for the O vacancy (2+), −5.66 eV for I on O (7+), −3.32 eV for interstitial I (5+), −2.71 eV for Bi on O (5+), −2.65 eV for I on O (5+), −2.97 eV for I on O (6+, spin 1/2), −1.97 eV for interstitial I (4+, spin 1/2), −2.19 eV for interstitial Bi (5+), −2.40 eV for Bi on O (6+, spin 1/2), −1.21 eV for interstitial Bi (4+, spin 1/2), −0.81 eV for interstitial Bi (3+), −0.93 eV for Bi on O (4+, spin 1/2), −0.70 eV for I on O (3+), −0.72 eV for I on O (4+, spin 1/2), −0.08 eV for the IO₃ vacancy (+), 0.27 eV for Bi on O (3+), 0.21 eV for I on Bi (+, spin 1/2), 0.47 eV for I on O (2+, spin 1/2), 1.69 eV for interstitial Bi (2+, spin 1/2), 1.30 eV for I on O (+), 4.00 eV for O on Bi (3+), 2.84 eV for Bi on O (2+, spin 1/2), 4.38 eV for O on Bi (2+, spin 1/2), 4.62 eV for O on I (+), 5.21 eV for O on Bi (+) and 5.26 eV for Bi on O (+). Where a defect costs more at a greater charge, by these energies it never takes that charge with the Fermi level in the gap. I on Bi (2+) has 5 O at 1.93 to 2.62 Å, where Bi had 7 O at 2.27 to 2.76 Å (of which 2 O are now 2.83 to 3.07 Å away), and lies 0.4 Å off the site.", "n-type limit: 1.30 eV, counted from the conduction-band bottom into the gap. With the Fermi level there, Bi on I (2−) costs nothing. This is with chemical potentials, counted from the elements at 0 K, of −2.67 eV for Bi, 0.00 eV for I and −0.63 eV for O, in equilibrium with elemental I and solid BiOI from the Materials Project. By these energies the crystal can't form from O₂ at 1000 K and 1 bar (−1.10 eV for O), so the growth that needs the least of that gas is taken, whether or not it is the best. For p-type doping it is usually the worst.", "In that growth, with the Fermi level at the conduction-band bottom, the formation energies, in the order in which the acceptors would pin it, are −2.60 eV for Bi on I (2−), −3.00 eV for the Bi vacancy (3−), −4.74 eV for the I vacancy (5−), −4.19 eV for O on Bi (5−), −1.64 eV for interstitial O (2−), −3.87 eV for O on I (5−), −3.01 eV for the I vacancy (4−, spin 1/2), −4.94 eV for O on I (7−), −2.22 eV for O on I (4−, spin 1/2), −0.83 eV for O on Bi (3−), −0.73 eV for O on I (3−), −0.22 eV for Bi on I (−, spin 1/2), −0.29 eV for I on O (3−), 0.69 eV for O on I (2−, spin 1/2), 0.75 eV for O on Bi (2−, spin 1/2), 0.41 eV for interstitial O (−, spin 1/2), 1.37 eV for I on O (2−, spin 1/2), 3.14 eV for Bi on O (3−), 4.01 eV for Bi on O (2−, spin 1/2), 2.53 eV for O on Bi (−), 2.76 eV for I on O (−), 3.31 eV for O on I (−) and 6.22 eV for Bi on O (−). Bi on I (2−) has 5 O at 2.15 to 2.57 Å, where I had 5 O at 1.83 to 2.54 Å.", "HSE06 often falls short in a gap this wide. DD-RSH-CAM, a hybrid whose exact exchange follows the crystal's screening in r²SCAN, puts the band edges 4.2 eV apart, by our DFT code and without spin–orbit coupling. In oxides that is often 0.5 eV or more too wide. With its edges in place of HSE06's, the same defects would give a p-type limit of 1.56 eV and an n-type limit of 1.51 eV. In our tests on four oxides and nitrides, published n-type limits lay within about 0.2 eV of DD-RSH-CAM's, and three p-type ones between the two hybrids'.", "O on I (3+) and O on I (2+) are left out, since each doesn't hold that charge here, and takes electrons from the valence band or from distant atoms. O on I (6−) is left out, since it doesn't hold that charge here, and gives electrons to the conduction band or to distant atoms. Whether a defect holds a charge was tested only in PBEsol or r²SCAN, so a state that is left out might be held with the Fermi level between r²SCAN's band edge and HSE06's. One of the runs for I on O (3−) gave no usable energy, so a cheaper form may have been missed. A hole or an electron in a wide orbital that is made of a band's own states is taken to move with that band's edge from r²SCAN to HSE06. The formation energies above include that change, which is 1.07 eV for O on Bi (+), 1.07 eV for O on Bi (3+), 1.07 eV for O on Bi (2+, spin 1/2), 0.53 eV for Bi on O (6+, spin 1/2) and 0.53 eV for I on O (4+, spin 1/2)."]}, "run_times": {"this_property": ["Our DFT code, r²SCAN single point (24 atoms, 24 k-points): 15 s on 4 vCPUs (AMD EPYC).", "Our DFT code, r²SCAN single point (24 atoms, 120 k-points): 10 s on 16 vCPUs (AMD EPYC).", "Our DFT code, r²SCAN single point with band energies, 3 runs (24 atoms, 24 k-points): from 13 s (bands at 48 k-points) to 21 s (bands at 61 k-points) on 16 vCPUs, summing to 54 s.", "Our DFT code, HSE06 single point with band energies (24 atoms, 24 k-points, bands at 4 k-points): 2.8 min on 16 vCPUs (AMD EPYC).", "Our DFT code, r²SCAN single point with band energies (24 atoms, 75 k-points, bands at 4 k-points): 31 s on 4 vCPUs (AMD EPYC).", "Our DFT code, r²SCAN DFPT Γ-point phonons, permittivity and Born charges with their ground state (24 atoms, 24 k-points, further k-points of its own for the field's response): 1.8 min on 16 vCPUs (AMD EPYC).", "Our DFT code, r²SCAN DFPT Γ-point phonons with their ground state (24 atoms, 100 k-points): 3.3 min on 16 vCPUs (AMD EPYC).", "pydefect, finite-size charge corrections, 179 runs: 2 to 3 s each on 4 vCPUs, summing to 6.2 min.", "Our DFT code, r²SCAN DFPT permittivity and Born charges with their ground state (24 atoms, 24 k-points, further k-points of its own for the field's response): 59 s on 16 vCPUs (Intel Xeon).", "Our DFT code, RPA@r²SCAN dielectric matrix at one q-point with its ground state (24 atoms, 2 k-points, 1,473 empty bands, 150 eV screening cutoff): 29 s on 16 vCPUs (AMD EPYC).", "Our DFT code, DD-RSH-CAM single point (24 atoms, 24 k-points): 98 s on 16 vCPUs (AMD EPYC).", "Our DFT code, DD-RSH-CAM's screened stand-in single point with band energies (24 atoms, 24 k-points, bands at 4 k-points): 4.0 min on 16 vCPUs (Intel Xeon).", "Its runs, timed or not, include those on the perfect crystal, and any on an element, but not those behind its hull of competing phases."]}}